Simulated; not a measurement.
{"reaction": "InBr3(SMe2) → InBr3 + Me2S", "what": "Loss of SMe2 from tribromo(dimethyl sulfide)indium as a neutral molecule, in the gas", "ligands": {"SMe2": "dimethyl sulfide"}, "about": "Each species is calculated as one uncharged molecule in vacuum, in its lowest form found, whatever its form in a real solid, liquid or vapour. Molecules are chosen to fill series, and some have never been made.", "series": ["Loss of SMe2 from MBr3(SMe2) as a neutral molecule, in the gas", "Loss of L from InBr3L as a neutral molecule, in the gas", "Loss of SMe2 from In(SMe2)Z3 as a neutral molecule, in the gas"], "method": {"program": "The DFT code, in Gaussian basis sets, with all electrons and scalar relativity (X2C).", "structures": "Shapes, conformers and spins were searched with the learned potential OrbMol-v2. The lowest few of each spin were then relaxed in PBE0-D3(BJ), which also gave the harmonic vibrations. That used x2c-TZVPPall on C and H, and the energies' basis on other atoms.", "energies": "Single points on those structures, each with a search for lower electronic states, in x2c-TZVPPall (quadruple zeta from K on) with added diffuse functions, and with no counterpoise correction. Open shells are unrestricted, and so is a singlet where that lowers it. Each species has the spin that is lowest in ωB97M-V, which is the main method. ωB97M(2) is a double hybrid.", "CCSD(T)": "On restricted Hartree–Fock orbitals, in x2c-TZVPPall, plus MP2's change on going to x2c-QZVPPall with added diffuse functions. Hf to Hg instead have cc-pwCVTZ-PP and cc-pwCVQZ-PP, with core potentials. The valence is correlated, with any shells just under it, and the rest is frozen. It isn't extrapolated to a complete basis.", "thermal_terms": "An ideal gas at 1 bar, of rigid rotors with PBE0-D3(BJ)'s unscaled harmonic vibrations. The entropy of modes under about 100 cm⁻¹ is damped by Grimme's formula. Only one conformer counts, so entropies and free energies of floppy molecules are rough. All the methods share these terms, and the spin–orbit shift.", "charges_and_bond_orders": "Intrinsic charges and spin populations come from the DFT code's own form of intrinsic atomic orbitals, and bond orders are Wiberg–Mayer indices in similar orbitals.", "spin_orbit_coupling": "Its shift is that of self-consistent two-component PBE0, in a triple-zeta basis with spin–orbit core potentials on heavy atoms. A light degenerate radical has its first-order lowering instead, and a free F, Cl or Br atom has its hydride's shift plus that lowering (an atom's from the DFT code's built-in PBE atom)."}, "check_against_measurements": "On 25 measured binding enthalpies of neutral ligands (mostly CO on transition metals, and amines and ethers on group 13), ωB97M-V is off by a mean of 13 kJ/mol (12%), and misses the marks that were set beforehand. Its changes between like molecules are 52% off, and 23 of the 27 clear ones have the right sign. The other methods' mean errors are PBE0-D3(BJ) 14% (a miss), r²SCAN-D4 17% (a miss), ωB97M(2) 27% (a miss), CCSD(T) 9.9% on 18. CCSD(T)'s leaves out 2 cases with a free Cu atom or opposed spins, withheld by a rule made after this check showed that such values can be far off.", "check_of_the_search": "Of 139 random reactions that were searched again, with 2.5 times the effort and other random starts, 0 of 263 species and 2 of 32 saddles came out over 4 kJ/mol lower. The largest fall in a barrier was 41 kJ/mol (13%). The reaction enthalpies moved by a mean of 0.1 kJ/mol (0.04%). That leaves out 1 whose repeat hadn't ended.", "products_less_reactants": {"enthalpy_at_298_K_kJ_per_mol": {"ωB97M-V": 103.4, "PBE0-D3(BJ)": 106.6, "r²SCAN-D4": 105.2, "ωB97M(2)": 105.6, "CCSD(T)": 104.6}, "agreement": "The 5 values agree on its sign. They span 3 kJ/mol, or 3% of ωB97M-V's.", "its_parts_kJ_per_mol": {"ωB97M-V electronic energy": 110.3, "spin–orbit shift": -0.5, "PBE0-D3(BJ) zero-point energy": -5.0, "heating to 298 K": -1.5}, "PBE0-D3(BJ)_entropy_at_298_K_J_per_mol_K": 154, "ωB97M-V_Gibbs_energy_at_1_bar_kJ_per_mol": {"298 K": 57, "500 K": 24, "700 K": -9}, "D3(BJ)_dispersion's_part_of_PBE0's_value_kJ_per_mol": 21.3}, "the_broken_bond_in_PBE0-D3(BJ)": {"ligand": "SMe2", "distances_Å": {"In–S": 2.628}, "bond_order": 0.48, "relaxed_force_constant_N_per_m": 74, "ligand's_intrinsic_charge_e": 0.34, "ligand's_Bader_charge_e": 0.19, "electronic_energy_to_part_the_unrelaxed_fragments_kJ_per_mol": 132, "their_relaxation_afterwards_kJ_per_mol": {"the rest": -16, "the ligand": -2}}, "ceilings_on_the_rate": {"method": "A rough ceiling, as no path was searched: the equilibrium constant, times the rate at which the two products would rejoin if every collision of hard spheres 5 Å across did so, and at most kT/h. A barrier to rejoining, a change of spin or the need to line up makes the real rate lower, perhaps by powers of ten. It's the forward rate alone, in the high-pressure limit, so a small molecule at a reactor's pressure can be far slower, and a surface far faster. The rates aren't checked against measurements, and an error of 10 kJ/mol changes one 8-fold at 300 °C. The methods share their entropies, whose error can be tenfold too, and isn't in the spread.", "200 °C": {"log10_of_the_rate_per_s": {"ωB97M-V": 6.6, "PBE0-D3(BJ)": 6.2, "r²SCAN-D4": 6.4, "ωB97M(2)": 6.3, "CCSD(T)": 6.5}, "spread_across_methods_in_powers_of_ten": 0.4, "in_ωB97M-V": {"set_by": "the products' parting", "ΔH_kJ_per_mol": 101, "log10_of_the_prefactor_of_exp(−ΔH/RT)_per_s": 17.7}}, "300 °C": {"log10_of_the_rate_per_s": {"ωB97M-V": 8.6, "PBE0-D3(BJ)": 8.3, "r²SCAN-D4": 8.4, "ωB97M(2)": 8.4, "CCSD(T)": 8.5}, "spread_across_methods_in_powers_of_ten": 0.3, "in_ωB97M-V": {"set_by": "the products' parting", "ΔH_kJ_per_mol": 99, "log10_of_the_prefactor_of_exp(−ΔH/RT)_per_s": 17.6}}, "400 °C": {"log10_of_the_rate_per_s": {"ωB97M-V": 10.0, "PBE0-D3(BJ)": 9.8, "r²SCAN-D4": 9.9, "ωB97M(2)": 9.8, "CCSD(T)": 9.9}, "spread_across_methods_in_powers_of_ten": 0.3, "in_ωB97M-V": {"set_by": "the products' parting", "ΔH_kJ_per_mol": 97, "log10_of_the_prefactor_of_exp(−ΔH/RT)_per_s": 17.6}}}, "species": [{"species": "InBr3(SMe2)", "name": "tribromo(dimethyl sulfide)indium", "formula": "C2H6Br3InS", "spin": "singlet", "starts_relaxed": {"by the learned potential": 32, "by DFT, until clearly higher": 1}, "in_PBE0-D3(BJ)": {"bonds_to_the_centre": [{"ligand": "Br", "count": 1, "distances_Å": {"In–Br": 2.489}, "bond_order": 0.85, "relaxed_force_constant_N_per_m": 156, "ligand's_intrinsic_charge_e": -0.35}, {"ligand": "Br", "count": 2, "distances_Å": {"In–Br": 2.47}, "bond_order": 0.89, "relaxed_force_constant_N_per_m": 168, "ligand's_intrinsic_charge_e": -0.33}, {"ligand": "SMe2", "count": 1, "distances_Å": {"In–S": 2.628}, "bond_order": 0.48, "relaxed_force_constant_N_per_m": 74, "ligand's_intrinsic_charge_e": 0.34}], "angles_degrees": {"Br–In–Br": [116, 121], "Br–In–S": [98, 100]}, "centre's_charge_e": {"intrinsic": 0.69, "Bader": 1.43}, "dipole_moment_D": 5.98, "highest_filled_level_eV": -8.06, "orbital_gap_eV": 6.06, "zero_point_energy_kJ_per_mol": 209.7, "entropy_at_298_K_J_per_mol_K": 494, "strongest_harmonic_infrared_bands_[cm⁻¹,km/mol]": [[247, 24], [258, 39], [270, 44], [1005, 19], [1464, 22]], "atoms_Å": "In 0.000 0.000 0.000; Br 1.137 2.054 -0.826; Br -2.216 -0.469 -0.985; Br 0.510 -0.646 2.329; C 1.321 -1.131 -2.958; S 1.442 -1.781 -1.286; C 3.093 -1.248 -0.817; H 1.544 -0.065 -2.964; H 0.295 -1.295 -3.286; H 2.006 -1.678 -3.603; H 3.825 -1.794 -1.410; H 3.215 -1.493 0.237; H 3.196 -0.173 -0.960"}}, {"species": "InBr3", "name": "indium tribromide", "formula": "Br3In", "spin": "singlet", "starts_relaxed": {"by the learned potential": 16, "by DFT, until clearly higher": 3}, "in_PBE0-D3(BJ)": {"bonds_to_the_centre": [{"ligand": "Br", "count": 3, "distances_Å": {"In–Br": 2.436}, "bond_order": 0.98, "relaxed_force_constant_N_per_m": 194, "ligand's_intrinsic_charge_e": -0.27}], "angles_degrees": {"Br–In–Br": [120]}, "centre's_charge_e": {"intrinsic": 0.81, "Bader": 1.43}, "dipole_moment_D": 0.01, "highest_filled_level_eV": -8.71, "orbital_gap_eV": 5.73, "zero_point_energy_kJ_per_mol": 5.9, "entropy_at_298_K_J_per_mol_K": 365, "strongest_harmonic_infrared_bands_[cm⁻¹,km/mol]": [[285, 93]], "atoms_Å": "In 0.000 0.000 0.000; Br 0.646 -1.495 -1.812; Br -0.033 2.409 -0.359; Br -0.618 -0.919 2.170"}}, {"species": "Me2S", "name": "dimethyl sulfide", "formula": "C2H6S", "smiles": "CSC", "spin": "singlet"}], "run_times": ["search over shapes, conformers and spins, with the learned potential OrbMol-v2, 3 runs (4 to 13 atoms): 14 to 79 s each on 4 vCPUs (AMD EPYC).", "PBE0-D3(BJ) relaxations and vibrations, in the DFT code (13 atoms): 558 s on 8 vCPUs (AMD EPYC).", "single points in four functionals, with PBE0's charges and bond orders, in the DFT code (13 atoms): 190 s on 8 vCPUs (AMD EPYC).", "PBE0-D3(BJ) relaxations and vibrations, in the DFT code, 2 runs (4 to 9 atoms): 12 to 284 s each on 4 vCPUs (AMD EPYC).", "single points in four functionals, with PBE0's charges and bond orders, in the DFT code, 2 runs (4 to 9 atoms): 29 to 57 s each on 4 vCPUs (AMD EPYC).", "PBE0 single points without and with spin–orbit coupling, in the DFT code (13 atoms): 26 s on 8 vCPUs (AMD EPYC).", "CCSD(T) in a triple-zeta basis, and MP2 in a quadruple-zeta one, in the DFT code (13 atoms): 272 s on 32 vCPUs (AMD EPYC).", "PBE0 single points without and with spin–orbit coupling, in the DFT code, 2 runs (4 to 9 atoms): 4 to 7 s each on 4 vCPUs (AMD EPYC).", "CCSD(T) in a triple-zeta basis, and MP2 in a quadruple-zeta one, in the DFT code (4 atoms): 29 s on 16 vCPUs (AMD EPYC).", "CCSD(T) in a triple-zeta basis, and MP2 in a quadruple-zeta one, in the DFT code (9 atoms): 10 s on 8 vCPUs (AMD EPYC).", "PBE0-D3(BJ) single points of the two unrelaxed fragments, in the DFT code (4 atoms): 21 s on 4 vCPUs (AMD EPYC)."]}